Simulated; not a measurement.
{"formula": "K2NiZr2F12·6H2O", "space_group": "P2_1/c", "property": "effective masses", "method": {"name": "r²SCAN+U without spin–orbit coupling or phonons, as the bare bands' conductivity masses, averaged over each edge's carriers at 300 K", "program": "The DFT code and BoltzTraP2 26.3.1"}, "notes": ["A carrier's mass is the harmonic mean over directions.", "The distance to the next band is the least at one k-point, among the states within 0.1 eV of the edge.", "A density-of-states mass is that of one band with both spins which would hold as many carriers.", "The moments are held in their order, which a real crystal may have lost at 300 K. Another order, even of nearly the same energy, can halve or double a heavy mass.", "Values are capped at 50 mₑ. A heavier mass is only rough, and the interpolation's noise can make it far too light.", "These masses can depend strongly on the U, and with the same U two codes differed by a quarter in one of our tests. Real carriers in such a crystal may hop as small polarons, which are left out.", "Coordinates of k are in the reciprocal axes of the conventional cell.", "The remaining notes are on the crystal's structure and ground state.", "In our tests on five chlorides and bromides, the gap in r²SCAN with a U was up to 1.5 eV too narrow. We have tested no fluoride, whose gap may be several eV too narrow.", "r²SCAN+U can choose the wrong magnetic order, or give one to a crystal that really has none."], "caution": "Some of these results are doubtful; see the notes after them.", "values": {"electron_mass_mₑ": 43, "electron_masses_by_direction_mₑ": {"at 8° from a": 21, "along b": "over 50", "at 8° from the normal to the ab plane": "over 50"}, "electron_density_of_states_mass_mₑ": 9.6, "effective_density_of_conduction_states_at_300_K_per_cm3": 7.4e+20, "conduction_bottom_at": "zone-boundary point k = (0.5, 0, 0)", "distance_to_the_next_conduction_band_of_its_spin_eV": 0.0, "distance_to_the_conduction_bottom_of_the_other_spin_eV": 0.48, "hole_mass_mₑ": 17, "hole_masses_by_direction_mₑ": {"along a": 5.8, "along b": "over 50", "normal to the ab plane": "over 50"}, "hole_density_of_states_mass_mₑ": 9.6, "effective_density_of_valence_states_at_300_K_per_cm3": 7.4e+20, "valence_top_at": "Γ", "distance_to_the_next_valence_band_of_its_spin_eV": 0.0, "distance_to_the_valence_top_of_the_other_spin_eV": 0.28}, "structure": {"cell": {"a": 6.549, "b": 9.956, "c": 12.871, "beta": 113.65}, "sites": [["K", "4e", 0.3805, 0.2202, 0.4154], ["Ni", "2a", 0, 0, 0], ["Zr", "4e", 0.1879, 0.0147, 0.6479], ["O", "4e", 0.0841, 0.6172, 0.644], ["O", "4e", 0.1827, 0.6262, 0.4402], ["O", "4e", 0.2829, 0.1152, 0.0717], ["H", "4e", 0.0818, 0.6938, 0.3907], ["H", "4e", 0.1147, 0.5695, 0.7148], ["H", "4e", 0.1916, 0.6906, 0.66], ["H", "4e", 0.2375, 0.5734, 0.3926], ["H", "4e", 0.2672, 0.1814, 0.1242], ["H", "4e", 0.4141, 0.0613, 0.1167], ["F", "4e", 0.0324, 0.6166, 0.0054], ["F", "4e", 0.0782, 0.0328, 0.3176], ["F", "4e", 0.1568, 0.2126, 0.6901], ["F", "4e", 0.3489, 0.665, 0.1936], ["F", "4e", 0.3589, 0.0277, 0.8238], ["F", "4e", 0.4278, 0.0699, 0.6002]], "relaxed_in": "r²SCAN+U (U = 2.4 eV on Ni)", "starting_structure": "a measured one from the Crystallography Open Database"}, "ground_state": {"method": "r²SCAN+U", "program": "dft", "energy_above_hull_meV_per_atom": 0, "magnetic_order": "ferromagnetic", "kind_of_order_is_decided_in_this_method": false}, "notes_on_the_results": {"notes": ["Electrons, whose edge lies at the zone-boundary point k = (0.5, 0, 0): 21.4 mₑ at 8° from a, 83 along b and 87 at 8° from the normal to the ab plane, with a harmonic mean of 42.8. Their density-of-states mass, that of one band with both spins which would hold as many carriers as all their valleys do, is 9.58 mₑ. At the edge's own wavevector, the next band of its spin lies 0.03 eV higher. Among the states within 0.1 eV of the edge, that vertical distance falls to zero. The other spin's edge lies about 0.48 eV higher.", "Holes, whose edge lies at Γ: 5.85 mₑ along a, 740 along b and 5700 normal to the ab plane, with a harmonic mean of 17.4. Their density-of-states mass, that of one band with both spins which would hold as many carriers as all their valleys do, is 9.55 mₑ. Two bands of one spin meet at the edge, to within 5 meV. The other spin's edge lies about 0.28 eV lower.", "The remaining notes are on the crystal's structure and ground state.", "The magnetic order is undecided, since the lowest states are too close to rank with confidence."], "on_the_method": {"known_error": "We have no test on magnets or on bands as narrow as its electrons' and holes', whose masses depend strongly on the functional and the U, and whose real carriers often hop as small polarons."}}, "run_times": {"this_property": ["r²SCAN+U single point with band energies, 6 runs (70 atoms, 60 k-points, spin-polarised): from 56 s (bands at 30 k-points) to 3.7 min (bands at 160 k-points) on 16 vCPUs (AMD EPYC), summing to 15 min.", "BoltzTraP2, band interpolation and Boltzmann transport (70 atoms, 14 bands, 70 irreducible k-points): 4 s on 4 vCPUs (AMD EPYC).", "Together these used 4.1 vCPU-hours."]}}